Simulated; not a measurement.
{"formula": "Ba2V3O8(OH)", "space_group": "P2_1/m", "property": "effective masses", "method": {"name": "r²SCAN+U without spin–orbit coupling or phonons, as the bare bands' conductivity masses, averaged over each edge's carriers at 300 K", "program": "The DFT code and BoltzTraP2 26.3.1"}, "notes": ["A carrier's mass is the harmonic mean over directions.", "The distance to the next band is the least at one k-point, among the states within 0.1 eV of the edge.", "The moments are held in their order, which a real crystal may have lost at 300 K. Another order, even of nearly the same energy, can halve or double a heavy mass.", "Values are capped at 50 mₑ. A heavier mass is only rough, and the interpolation's noise can make it far too light.", "These masses can depend strongly on the U, and with the same U two codes differed by a quarter in one of our tests. Real carriers in such a crystal may hop as small polarons, which are left out.", "Coordinates of k are in the reciprocal axes of the conventional cell.", "The remaining notes are on the crystal's structure and ground state.", "In our tests on oxides, the gap in r²SCAN with a U missed measured ones by 0.5 eV on average, and was about as often too wide as too narrow.", "r²SCAN+U can choose the wrong magnetic order, or give one to a crystal that really has none."], "caution": "Some of these results are doubtful; see the notes after them.", "structure": {"cell": {"a": 7.887, "b": 6.154, "c": 9.18, "beta": 112.9}, "sites": [["Ba", "2e", 0.2624, 0.25, 0.7546], ["Ba", "2e", 0.6778, 0.25, 0.5878], ["V", "2a", 0, 0, 0], ["V", "2e", 0.0484, 0.25, 0.3339], ["V", "2e", 0.4361, 0.25, 0.1711], ["O", "2e", 0.1934, 0.25, 0.0483], ["O", "2e", 0.2699, 0.25, 0.4577], ["O", "2e", 0.5516, 0.25, 0.0507], ["O", "2e", 0.8243, 0.25, 0.9357], ["O", "2e", 0.9228, 0.25, 0.4447], ["O", "4f", 0.0071, 0.0125, 0.2189], ["O", "4f", 0.498, 0.03, 0.2909], ["H", "2e", 0.7229, 0.25, 0.9731]], "relaxed_in": "r²SCAN+U (U = 1 eV on V)", "starting_structure": "a measured one from the Crystallography Open Database"}, "values": {"electron_mass_mₑ": 14, "electron_masses_by_direction_mₑ": {"along b": 5.2, "at 3° from c": "over 50", "at 3° from the normal to the bc plane": "over 50"}, "electron_density_of_states_mass_mₑ": 10, "effective_density_of_conduction_states_at_300_K_per_cm3": 8.5e+20, "conduction_bottom_at": "Γ", "distance_to_the_next_conduction_band_of_its_spin_eV": 0.52, "hole_mass_mₑ": "over 50", "hole_masses_by_direction_mₑ": {"along b": "over 50", "at 8° from a": "over 50", "at 8° from the normal to the ab plane": "over 50"}, "hole_density_of_states_mass_mₑ": 21, "effective_density_of_valence_states_at_300_K_per_cm3": 2.4e+21, "valence_top_at": "zone-boundary point k = (0, 0.5, 0)", "distance_to_the_next_valence_band_of_its_spin_eV": 0.2}, "ground_state": {"method": "r²SCAN+U", "program": "dft", "energy_above_hull_meV_per_atom": 0, "magnetic_order": "antiferromagnetic"}, "notes_on_the_results": {"notes": ["Electrons, whose edge lies at Γ: 5.18 mₑ along b, 50 at 3° from c and 270 at 3° from the normal to the bc plane, with a harmonic mean of 13.8. Their density-of-states mass, with all bands and valleys, is 10.4 mₑ. At the edge's own wavevector, the next band of its spin lies 0.55 eV higher. Among the states within 0.1 eV of the edge, that vertical distance falls to about 0.52 eV.", "Holes, whose edge lies at the zone-boundary point k = (0, 0.5, 0): 57 mₑ along b, 260 at 8° from a and 1000 at 8° from the normal to the ab plane, with a harmonic mean of 130. Their density-of-states mass, with all bands and valleys, is 21.1 mₑ. At the edge's own wavevector, the next band of its spin lies 0.20 eV lower. Among the states within 0.1 eV of the edge, that vertical distance is no smaller.", "The gap of these bands, 1.65 eV, is well under HSE06's, 3.14, but HSE06 can overstate the gaps of such compounds, so either may be the nearer."], "on_the_method": {"known_error": "We have no test on magnets or on bands as narrow as its electrons' and holes', whose masses depend strongly on the functional and the U, and whose real carriers often hop as small polarons."}}, "run_times": {"this_property": ["r²SCAN+U single point with band energies, 4 runs (30 atoms, 100 k-points, spin-polarised): from 61 s (bands at 74 k-points) to 2.5 min (bands at 320 k-points) on 16 vCPUs (AMD EPYC), summing to 7.6 min.", "BoltzTraP2, band interpolation and Boltzmann transport (30 atoms, 6 bands, 334 irreducible k-points): 3 s on 4 vCPUs (Intel Xeon).", "Together these used 2.0 vCPU-hours."]}}